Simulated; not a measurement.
{"formula": "Sc2O3", "space_group": "Ia-3", "property": "a dopant's or impurity's charge states, levels and formation energy", "of": {"defect": "interstitial Ta"}, "series": ["Guests between the atoms in Sc2O3 (Ia-3)", "Ta between the atoms in different crystals"], "results": {"r²SCAN": {"method": {"name": "r²SCAN supercell at one k-point, searched from several starting structures in PBEsol, with more supplied afterwards, corrected for its size, and set against HSE06's band edges, with the energies of the states that are stable or nearly so from a larger supercell of 160 atoms", "program": "VASP 6.6.1 for the supercells and the alignment of the band edges, and our DFT code for the host's permittivities, gap in HSE06 and competing phases, with our own scripts for the search, the relaxations and the size correction", "known_error": "As it's run here, against 10 measured levels of interstitials (all in Si or Ge), this method was 0.08 eV off on average, or 7% of the gap (18% at worst), where guessing mid-gap is 27% off. Any that it didn't find in the gap (2) count as at its edge. That passed our mark. As it's run here, against 33 measured levels of 4d and 5d metals on a site (21 in Si or Ge), this method was 0.18 eV off on average, or 14% of the gap (35% at worst), and mostly too high, where guessing mid-gap is 26% off. Any that it didn't find in the gap (5) count as at its edge. That passed our mark. The tests of the method as it's run here weren't blind: the calculation, and our rules for which values count, were refined after results on those cases had been seen, though nothing was fitted to them. Formation energies were checked only for 8 interstitial 3d metals in Si, and were 0.43 eV (16%) from measured ones on average, and mostly too low.", "formation_energies": "They are VASP's, all lowered by 0.28 eV, which is our DFT code's difference from it on single points at a charge of +4, each with its own elements. That is because VASP's PAW files here are lighter."}, "values": {"host_band_gap_in_HSE06_eV": 5.69, "stable_charges": [5, 4, 2, 1, 0, -1], "transition_levels": [{"charges": "+5/+4", "above_valence_band_eV": 2.73, "below_conduction_band_eV": 2.97}, {"charges": "+4/+2", "above_valence_band_eV": 3.54, "below_conduction_band_eV": 2.15}, {"charges": "+2/+1", "above_valence_band_eV": 3.76, "below_conduction_band_eV": 1.93}, {"charges": "+1/0", "above_valence_band_eV": 4.12, "below_conduction_band_eV": 1.57}, {"charges": "0/-1", "above_valence_band_eV": 4.92, "below_conduction_band_eV": 0.78}], "formation_energy_with_fermi_level_at_valence_band_top_eV": {"+5": -11.81, "+4": -9.08, "+3": -5.35, "+2": -2.0, "+1": 1.76, "0": 5.89, "-1": 10.8}, "formation_energy_with_fermi_level_in_mid_gap_eV": 2.3, "growth_for_these_energies": {"favours_the_defect": "most", "chemical_potentials_from_elements_at_0_K_eV": {"Ta": 0.0}, "in_equilibrium_with": ["elemental Ta"]}, "unpaired_electrons": {"+5": 0, "+4": 1, "+2": 3, "+1": 0, "0": 1, "-1": 0}, "capture_of_a_carrier": {"charge_before": 5, "captures": "electron", "zero_phonon_line_eV": 2.97, "relaxation_energy_eV": 1.02, "mean_phonon_energy_meV": null, "huang_rhys_factor": null, "classical_barrier_to_nonradiative_capture_eV": null, "emission_peak_if_radiative_eV": 1.95, "emission_width_at_300_K_eV": null}}, "bader_charges": {"method": "Bader's partition of r²SCAN's density in our DFT code, on VASP's structures and spins, in units of e. They are usually much smaller than formal charges.", "by_the_cell's_charge": {"+5": {"guest": 2.97, "nearest_neighbours": [{"element": "O", "count": 6, "mean_charge": -1.35, "in_the_perfect_crystal": -1.4}]}, "+4": {"guest": 2.58, "nearest_neighbours": [{"element": "O", "count": 6, "mean_charge": -1.36, "in_the_perfect_crystal": -1.4}]}, "+2": {"guest": 1.87, "nearest_neighbours": [{"element": "Sc", "count": 1, "mean_charge": 1.89, "in_the_perfect_crystal": 2.1}, {"element": "O", "count": 6, "mean_charge": -1.4, "in_the_perfect_crystal": -1.4}]}, "+1": {"guest": 1.54, "nearest_neighbours": [{"element": "O", "count": 6, "mean_charge": -1.4, "in_the_perfect_crystal": -1.4}]}, "0": {"guest": 1.13, "nearest_neighbours": [{"element": "Sc", "count": 6, "mean_charge": 1.93, "in_the_perfect_crystal": 2.09}, {"element": "O", "count": 6, "mean_charge": -1.4, "in_the_perfect_crystal": -1.4}]}, "−1": {"guest": 0.81, "nearest_neighbours": [{"element": "Sc", "count": 6, "mean_charge": 1.9, "in_the_perfect_crystal": 2.09}, {"element": "O", "count": 6, "mean_charge": -1.4, "in_the_perfect_crystal": -1.4}]}}}, "second_code": {"method": "Our DFT code repeated the stable states in r²SCAN as single points on VASP's structures and spins, with its own PAW files and its own energies of the elements. It then searched each for a lower electronic state, with the spin free and the atoms held. The structures, the band edges, any change in a larger supercell and any hydrogen-like estimate are taken from the first calculation, so those aren't checked.", "levels_above_valence_band": {"(+5/+4)": {"VASP_eV": 2.73, "dft_eV": 2.79, "difference_as_percent_of_the_gap": 1.2}, "(+4/+2)": {"VASP_eV": 3.54, "dft_eV": 3.58, "difference_as_percent_of_the_gap": 0.6}, "(+2/+1)": {"VASP_eV": 3.76, "dft_eV": 3.75, "difference_as_percent_of_the_gap": -0.3}, "(+1/0)": {"VASP_eV": 4.12, "dft_eV": 4.13, "difference_as_percent_of_the_gap": 0.1}, "(0/−1)": {"VASP_eV": 4.92, "dft_eV": 4.91, "difference_as_percent_of_the_gap": -0.2}}, "formation_energy_from_the_elements_in_mid_gap": {"dft_eV": 2.3, "difference_as_percent": -10.7}, "search_by_charge": {"+5": "It found no state more than 0.05 eV lower.", "+4": "It found no state more than 0.05 eV lower.", "+2": "It found no state more than 0.05 eV lower.", "+1": "It found no state more than 0.05 eV lower.", "0": "It found no state more than 0.05 eV lower.", "−1": "It found no state more than 0.05 eV lower."}}, "g0w0": {"method": "Our DFT code ran G₀W₀ from r²SCAN, without spin–orbit coupling, on the host's own cell, with a k-mesh of 2×2×2, and on the defect's closed shells, with the supercell's 80 sites and one k-point. A closed shell's quasiparticle gives the level with the atoms held, and our own code corrects that for the cell's size, taking its charge as a point. VASP's energy of the relaxation that follows is added where an electron leaves, and subtracted where one arrives. A level that takes several electrons at once is the mean of its steps. These levels weren't converged in the cell's size or checked against measurements, and a d or f level can depend strongly on the functional from which G₀W₀ starts.", "host's_gap_eV": 6.34, "levels": {"(+5/+4)": {"r²SCAN's_level_as_percent_of_HSE06's_gap": 48, "G₀W₀'s_level_above_its_valence_band_eV": 3.1, "as_percent_of_its_gap": 49, "steps": [{"from_charge": 5, "to_charge": 4, "G₀W₀'s_level_with_the_atoms_held_eV": 4.18, "r²SCAN's_relaxation_energy_eV": 1.02, "change_in_a_larger_supercell_eV": -0.05}]}, "(+1/0)": {"r²SCAN's_level_as_percent_of_HSE06's_gap": 72, "G₀W₀'s_level_above_its_valence_band_eV": 4.37, "as_percent_of_its_gap": 69, "steps": [{"from_charge": 1, "to_charge": 0, "G₀W₀'s_level_with_the_atoms_held_eV": 4.96, "r²SCAN's_relaxation_energy_eV": 0.6}]}, "(0/−1)": {"r²SCAN's_level_as_percent_of_HSE06's_gap": 86, "G₀W₀'s_level_above_its_valence_band_eV": 5.23, "as_percent_of_its_gap": 82, "steps": [{"from_charge": -1, "to_charge": 0, "G₀W₀'s_level_with_the_atoms_held_eV": 4.59, "r²SCAN's_relaxation_energy_eV": 0.65, "change_in_a_larger_supercell_eV": -0.01}]}}}}, "HSE06": {"method": {"name": "HSE06 supercell at one k-point, with the atoms relaxed from where r²SCAN left them after a search in PBEsol, and also from where the other hybrid did, and from the structures that were supplied afterwards, and corrected for its size, with r²SCAN's changes of energy in a larger supercell of 160 atoms", "program": "Our DFT code, after the semilocal runs in VASP 6.6.1, with our own scripts for the search, the relaxations and the size correction", "known_error": "As it's run here, against 9 measured levels of interstitials (all in Si or Ge), this method was 0.13 eV off on average, or 12% of the gap (28% at worst), where guessing mid-gap is 26% off. Any that it didn't find in the gap (2) count as at its edge. That missed our pass mark, since it lacked over a fifth of the levels. It gave no value for 1 more. As it's run here, against 33 measured levels of 4d and 5d metals on a site (21 in Si or Ge), this method was 0.12 eV off on average, or 10% of the gap (32% at worst), and mostly too high, where guessing mid-gap is 26% off. Any that it didn't find in the gap (6) count as at its edge. That passed our mark. The tests of the method as it's run here weren't blind: the calculation, and our rules for which values count, were refined after results on those cases had been seen, though nothing was fitted to them."}, "values": {"host_band_gap_eV": 5.71, "stable_charges": [5, 4, 2, 1, 0, -1], "transition_levels": [{"charges": "+5/+4", "above_valence_band_eV": 2.91, "below_conduction_band_eV": 2.8}, {"charges": "+4/+2", "above_valence_band_eV": 3.67, "below_conduction_band_eV": 2.04}, {"charges": "+2/+1", "above_valence_band_eV": 3.95, "below_conduction_band_eV": 1.76}, {"charges": "+1/0", "above_valence_band_eV": 4.31, "below_conduction_band_eV": 1.4}, {"charges": "0/-1", "above_valence_band_eV": 5.14, "below_conduction_band_eV": 0.57}], "capture_of_a_carrier": {"charge_before": 4, "captures": "hole", "zero_phonon_line_eV": 2.91, "relaxation_energy_eV": 1.45, "mean_phonon_energy_meV": null, "huang_rhys_factor": null, "classical_barrier_to_nonradiative_capture_eV": null, "emission_peak_if_radiative_eV": 1.46, "emission_width_at_300_K_eV": null}}}, "DD-RSH-CAM": {"method": {"name": "DD-RSH-CAM supercell at one k-point, with the atoms relaxed from where r²SCAN left them after a search in PBEsol, and from the structures that were supplied afterwards, and corrected for its size, with r²SCAN's changes of energy in a larger supercell of 160 atoms", "program": "Our DFT code, after the semilocal runs in VASP 6.6.1, with our own scripts for the search, the relaxations and the size correction", "known_error": "As it's run here, against 9 measured levels of interstitials (all in Si or Ge), this method was 0.23 eV off on average, or 20% of the gap (54% at worst), and mostly too high, where guessing mid-gap is 26% off. Any that it didn't find in the gap (2) count as at its edge. That missed our pass mark, since it lacked over a fifth of the levels. It gave no value for 1 more. As it's run here, against 31 measured levels of 4d and 5d metals on a site (21 in Si or Ge), this method was 0.17 eV off on average, or 13% of the gap (32% at worst), and mostly too high, where guessing mid-gap is 25% off. Any that it didn't find in the gap (6) count as at its edge. That passed our mark. It gave no value for 2 more. The tests of the method as it's run here weren't blind: the calculation, and our rules for which values count, were refined after results on those cases had been seen, though nothing was fitted to them."}, "values": {"host_band_gap_eV": 7.28, "stable_charges": [5, 4, 2, 1, 0, -1], "transition_levels": [{"charges": "+5/+4", "above_valence_band_eV": 3.75, "below_conduction_band_eV": 3.53}, {"charges": "+4/+2", "above_valence_band_eV": 4.49, "below_conduction_band_eV": 2.78}, {"charges": "+2/+1", "above_valence_band_eV": 4.97, "below_conduction_band_eV": 2.31}, {"charges": "+1/0", "above_valence_band_eV": 5.28, "below_conduction_band_eV": 2.0}, {"charges": "0/-1", "above_valence_band_eV": 6.15, "below_conduction_band_eV": 1.13}], "capture_of_a_carrier": {"charge_before": 4, "captures": "hole", "zero_phonon_line_eV": 3.75, "relaxation_energy_eV": 1.62, "mean_phonon_energy_meV": null, "huang_rhys_factor": null, "classical_barrier_to_nonradiative_capture_eV": null, "emission_peak_if_radiative_eV": 2.13, "emission_width_at_300_K_eV": null}}}}, "formation_energy_from_the_elements_in_mid_gap": {"about": "The guest comes from its element at 0 K, and any atom that it replaces returns to its own, so no compound limits their chemical potentials. The Fermi level is in the middle of HSE06's gap, and each method has its own lowest charge there. The elements have r²SCAN's structures and magnetic orders in each method, but for weak moments and moves worth under 0.05 eV, and any change that r²SCAN found in a larger supercell is added in each. Unless it's noted otherwise, the r²SCAN and rev-vdW-DF2 values are VASP's, shifted by our DFT code's difference from it on single points in r²SCAN. The HSE06 value comes from the same code and supercells as its levels, with no dispersion forces. The rev-vdW-DF2 value comes from single points in VASP on r²SCAN's structures and spins, at each charge within 0.5 eV of the lowest in r²SCAN. HSE06's and rev-vdW-DF2's formation energies haven't been checked against measurements. The charge in mid-gap is +4 in r²SCAN, +5 in HSE06, +4 in rev-vdW-DF2. HSE06's value rests on elemental Ta, and a hybrid is poorly suited to a metal with partly filled d bands. The shift of VASP's values is 0.28 eV downwards.", "r²SCAN": {"program": "VASP, shifted towards our DFT code", "charge": 4, "energy_eV": 2.3}, "HSE06": {"program": "our DFT code", "charge": 5, "energy_eV": 2.17, "by_charge_with_fermi_level_at_valence_band_top_eV": {"+5": -12.12, "+4": -9.21, "+2": -1.87, "+1": 2.09, "0": 6.4, "−1": 11.54}}, "rev-vdW-DF2": {"program": "VASP, shifted towards our DFT code", "charge": 4, "energy_eV": 2.78}, "agreement": {"on_the_sign": "they agree", "spread_eV": 0.61, "spread_as_percent_of_the_mean_size": 25}}, "explaining_quantities": {"about": "These are for the first supercell, and the charges that came out stable, except those whose energy is only an estimate. Each functional relaxes from the last one's structure, and stops once it's predicted to gain under 8 meV more (16 in r²SCAN, after its first step), so distances may be a few hundredths of an Å off its own minimum, or still the last one's. One k-point can split bonds that should be equal, by as much as 6% for a soft centre in a narrow gap, and so a splitting of that size doesn't show a real distortion. A guest's move off its site may be false too. Orbitals are Kohn–Sham ones at the supercell's one k-point, which misses the band edges, and count from that functional's own valence-band top with no correction for the cell's charge, so they aren't transition levels. The nearest atoms needn't all be bonded.", "host_band_edges_on_r²SCAN's_structure_with_the_mean_potentials_aligned": {"r²SCAN": {"valence_band_top_eV": 0.0, "conduction_band_bottom_eV": 4.45}, "HSE06": {"valence_band_top_eV": -0.68, "conduction_band_bottom_eV": 5.02}}, "host_static_permittivity_in_r²SCAN_principal_values": [15.6, 15.6, 15.6], "r²SCAN": {"moments_and_shares": "within VASP's atomic spheres", "by_charge": {"+5": {"no_atom_moved_in_this_functional": true, "nearest_atoms_Å": {"O": [1.9, 1.98, 1.98, 2.03, 2.07, 2.09]}, "largest_move_of_a_host_atom_Å": 2.53, "the_cell's_moment_μB": 0, "highest_filled_orbital": {"eV": -0.16, "percent_on_the_guest": 0}, "lowest_empty_orbital": {"eV": 3.56, "percent_on_the_guest": 34}}, "+4": {"nearest_atoms_Å": {"O": [1.93, 1.93, 1.93, 2.23, 2.23, 2.23]}, "largest_move_of_a_host_atom_Å": 2.15, "the_cell's_moment_μB": 1, "moment_on_the_guest_μB": 0.47, "highest_filled_orbital": {"eV": 2.23, "percent_on_the_guest": 48}, "lowest_empty_orbital": {"eV": 3.51, "percent_on_the_guest": 41}}, "+2": {"nearest_atoms_Å": {"O": [2.13, 2.13, 2.13, 2.18, 2.19, 2.19], "Sc": [2.59, 2.63, 2.63, 2.63]}, "largest_move_of_a_host_atom_Å": 0.51, "the_cell's_moment_μB": 3, "moment_on_the_guest_μB": 1.46, "highest_filled_orbital": {"eV": 2.78, "percent_on_the_guest": 52}, "lowest_empty_orbital": {"eV": 3.92, "percent_on_the_guest": 33}}, "+1": {"nearest_atoms_Å": {"O": [2.15, 2.15, 2.15, 2.15, 2.15, 2.15], "Sc": [2.66, 2.67, 2.67, 2.67, 2.67, 2.67]}, "largest_move_of_a_host_atom_Å": 0.19, "the_cell's_moment_μB": 0, "highest_filled_orbital": {"eV": 2.89, "percent_on_the_guest": 46}, "lowest_empty_orbital": {"eV": 3.83, "percent_on_the_guest": 55}}, "0": {"nearest_atoms_Å": {"O": [2.19, 2.19, 2.19, 2.19, 2.19, 2.19], "Sc": [2.64, 2.64, 2.64, 2.64, 2.64, 2.64]}, "largest_move_of_a_host_atom_Å": 0.16, "the_cell's_moment_μB": 1, "moment_on_the_guest_μB": 0.46, "highest_filled_orbital": {"eV": 3.18, "percent_on_the_guest": 57}, "lowest_empty_orbital": {"eV": 4.4, "percent_on_the_guest": 32}}, "-1": {"nearest_atoms_Å": {"O": [2.21, 2.21, 2.21, 2.22, 2.22, 2.22], "Sc": [2.59, 2.6, 2.61, 2.61, 2.61, 2.62]}, "largest_move_of_a_host_atom_Å": 0.13, "the_cell's_moment_μB": 0, "highest_filled_orbital": {"eV": 3.74, "percent_on_the_guest": 43}, "lowest_empty_orbital": {"eV": 4.71, "percent_on_the_guest": 0}}}}, "HSE06": {"moments_and_shares": "Hirshfeld's and Voronoi's, in our DFT code", "by_charge": {"+5": {"nearest_atoms_Å": {"O": [1.9, 1.97, 1.97, 2.02, 2.06, 2.09]}, "largest_move_of_a_host_atom_Å": 2.52, "the_cell's_moment_μB": 0, "highest_filled_orbital": {"eV": -0.17, "percent_on_the_guest": 0}, "lowest_empty_orbital": {"eV": 4.81, "percent_on_the_guest": 30}}, "+4": {"nearest_atoms_Å": {"O": [1.93, 1.93, 1.93, 2.22, 2.22, 2.22]}, "largest_move_of_a_host_atom_Å": 2.14, "the_cell's_moment_μB": 1, "moment_on_the_guest_μB": 0.52, "highest_filled_orbital": {"eV": 2.7, "percent_on_the_guest": 43}, "lowest_empty_orbital": {"eV": 4.74, "percent_on_the_guest": 33}}, "+2": {"nearest_atoms_Å": {"O": [2.13, 2.13, 2.13, 2.18, 2.18, 2.18], "Sc": [2.6, 2.63, 2.64, 2.64]}, "largest_move_of_a_host_atom_Å": 0.51, "the_cell's_moment_μB": 3, "moment_on_the_guest_μB": 1.55, "highest_filled_orbital": {"eV": 3.29, "percent_on_the_guest": 44}, "lowest_empty_orbital": {"eV": 5.24, "percent_on_the_guest": 23}}, "+1": {"nearest_atoms_Å": {"O": [2.15, 2.15, 2.15, 2.15, 2.15, 2.15], "Sc": [2.66, 2.67, 2.67, 2.67, 2.68, 2.68]}, "largest_move_of_a_host_atom_Å": 0.19, "the_cell's_moment_μB": 0, "highest_filled_orbital": {"eV": 3.53, "percent_on_the_guest": 38}, "lowest_empty_orbital": {"eV": 5.13, "percent_on_the_guest": 42}}, "0": {"nearest_atoms_Å": {"O": [2.19, 2.19, 2.19, 2.19, 2.19, 2.19], "Sc": [2.63, 2.64, 2.64, 2.64, 2.64, 2.64]}, "largest_move_of_a_host_atom_Å": 0.16, "the_cell's_moment_μB": 1, "moment_on_the_guest_μB": 0.55, "highest_filled_orbital": {"eV": 3.82, "percent_on_the_guest": 47}, "lowest_empty_orbital": {"eV": 5.66, "percent_on_the_guest": 26}}, "-1": {"nearest_atoms_Å": {"O": [2.21, 2.21, 2.21, 2.21, 2.22, 2.22], "Sc": [2.6, 2.6, 2.6, 2.6, 2.61, 2.61]}, "largest_move_of_a_host_atom_Å": 0.13, "the_cell's_moment_μB": 0, "highest_filled_orbital": {"eV": 4.39, "percent_on_the_guest": 37}, "lowest_empty_orbital": {"eV": 5.96, "percent_on_the_guest": 0}}}}, "DD-RSH-CAM": {"moments_and_shares": "Hirshfeld's and Voronoi's, in our DFT code", "by_charge": {"+5": {"nearest_atoms_Å": {"O": [1.89, 1.96, 1.96, 2.02, 2.05, 2.08]}, "largest_move_of_a_host_atom_Å": 2.51, "the_cell's_moment_μB": 0, "highest_filled_orbital": {"eV": -0.18, "percent_on_the_guest": 0}, "lowest_empty_orbital": {"eV": 6.15, "percent_on_the_guest": 34}}, "+4": {"nearest_atoms_Å": {"O": [1.93, 1.93, 1.93, 2.22, 2.22, 2.22]}, "largest_move_of_a_host_atom_Å": 2.14, "the_cell's_moment_μB": 1, "moment_on_the_guest_μB": 0.56, "highest_filled_orbital": {"eV": 2.98, "percent_on_the_guest": 46}, "lowest_empty_orbital": {"eV": 6.08, "percent_on_the_guest": 34}}, "+2": {"nearest_atoms_Å": {"O": [2.14, 2.14, 2.14, 2.19, 2.19, 2.19], "Sc": [2.59, 2.62, 2.63, 2.63]}, "largest_move_of_a_host_atom_Å": 0.49, "the_cell's_moment_μB": 3, "moment_on_the_guest_μB": 1.67, "highest_filled_orbital": {"eV": 3.6, "percent_on_the_guest": 48}, "lowest_empty_orbital": {"eV": 6.65, "percent_on_the_guest": 22}}, "+1": {"nearest_atoms_Å": {"O": [2.16, 2.16, 2.17, 2.17, 2.17, 2.17], "Sc": [2.63, 2.64, 2.68, 2.69, 2.69, 2.69]}, "largest_move_of_a_host_atom_Å": 0.21, "the_cell's_moment_μB": 2, "moment_on_the_guest_μB": 1.13, "highest_filled_orbital": {"eV": 4.35, "percent_on_the_guest": 40}, "lowest_empty_orbital": {"eV": 6.33, "percent_on_the_guest": 31}}, "0": {"nearest_atoms_Å": {"O": [2.19, 2.19, 2.19, 2.19, 2.2, 2.19], "Sc": [2.63, 2.63, 2.63, 2.63, 2.64, 2.64]}, "largest_move_of_a_host_atom_Å": 0.15, "the_cell's_moment_μB": 1, "moment_on_the_guest_μB": 0.56, "highest_filled_orbital": {"eV": 4.39, "percent_on_the_guest": 40}, "lowest_empty_orbital": {"eV": 7.06, "percent_on_the_guest": 27}}, "-1": {"nearest_atoms_Å": {"O": [2.22, 2.22, 2.22, 2.22, 2.22, 2.22], "Sc": [2.59, 2.59, 2.6, 2.6, 2.6, 2.6]}, "largest_move_of_a_host_atom_Å": 0.12, "the_cell's_moment_μB": 0, "highest_filled_orbital": {"eV": 5.01, "percent_on_the_guest": 39}, "lowest_empty_orbital": {"eV": 7.51, "percent_on_the_guest": 3}}}}}, "structure": {"host": {"relaxed_in": "r²SCAN", "relaxed_by": "our DFT code", "cell": {"a": 9.834}, "sites": [["Sc", "8a", 0, 0, 0], ["Sc", "24d", 0.2859, 0, 0.25], ["O", "48e", 0.0955, 0.1415, 0.6312]], "starting_structure": "a measured one from the Crystallography Open Database"}, "defect_in_r²SCAN": {"supercell_vectors_Å": [[0.0, 0.0, -9.834], [0.0, 9.834, 0.0], [9.834, 0.0, 0.0]], "the_16_nearest_atoms_from_the_guest_by_charge_Å": {"+5": [["O", 1.18, 1.4, 0.51], ["O", -1.37, 1.0, 1.01], ["O", 1.22, -1.2, 0.99], ["O", -1.03, 0.74, -1.59], ["O", -1.36, -1.52, 0.34], ["O", 0.7, -1.16, -1.6], ["Sc", -1.4, -1.45, -1.88], ["Sc", -0.09, 2.42, 2.01], ["Sc", 2.43, 0.27, 2.01], ["Sc", -0.1, -2.62, 2.01], ["Sc", -2.24, 2.38, -0.52], ["Sc", -2.62, -0.47, 1.98], ["Sc", 2.03, -2.6, -0.51], ["O", 0.84, 0.96, 3.21], ["O", -1.07, -1.19, 3.21], ["Sc", 2.75, 2.37, -0.55]], "+4": [["O", 1.14, -1.16, -1.05], ["O", -1.05, 1.14, -1.16], ["O", -1.16, -1.05, 1.14], ["O", 1.48, -0.62, 1.55], ["O", -0.62, 1.55, 1.48], ["O", 1.55, 1.48, -0.62], ["Sc", 1.49, 1.49, 1.49], ["Sc", 2.4, 0.25, -2.28], ["Sc", 0.25, -2.28, 2.4], ["Sc", -2.28, 2.4, 0.25], ["Sc", -1.89, 0.26, 2.76], ["Sc", 0.26, 2.76, -1.89], ["Sc", 2.76, -1.89, 0.26], ["Sc", -2.61, 0.21, -2.23], ["Sc", -2.23, -2.61, 0.21], ["Sc", 0.21, -2.23, -2.61]], "+2": [["O", 0.15, 0.08, -2.12], ["O", -2.13, 0.15, 0.08], ["O", 0.08, -2.13, 0.15], ["O", -0.25, 2.17, 0.06], ["O", 0.06, -0.25, 2.17], ["O", 2.17, 0.05, -0.25], ["Sc", -1.49, -1.5, -1.49], ["Sc", 1.37, 1.78, -1.36], ["Sc", -1.36, 1.38, 1.78], ["Sc", 1.78, -1.36, 1.38], ["O", -2.55, -0.22, -2.67], ["O", -0.22, -2.67, -2.55], ["O", -2.67, -2.56, -0.22], ["O", 2.43, 2.79, 0.14], ["O", 0.14, 2.43, 2.79], ["O", 2.79, 0.14, 2.43]], "+1": [["O", 1.47, 1.03, 1.19], ["O", -1.47, -1.03, -1.2], ["O", 1.19, -1.47, -1.03], ["O", -1.2, 1.47, 1.03], ["O", 1.03, 1.19, -1.47], ["O", -1.03, -1.2, 1.47], ["Sc", -0.03, 0.35, 2.64], ["Sc", 2.64, 0.03, -0.35], ["Sc", -2.64, -0.03, 0.35], ["Sc", 0.35, 2.65, 0.03], ["Sc", 0.03, -0.35, -2.65], ["Sc", -0.35, -2.65, -0.03], ["O", 3.41, -1.07, 1.18], ["O", 1.07, -1.18, 3.42], ["O", -3.42, 1.08, -1.18], ["O", -1.19, 3.42, -1.08]], "0": [["O", 1.49, 1.1, 1.18], ["O", -1.18, 1.49, 1.1], ["O", 1.18, -1.49, -1.1], ["O", 1.1, 1.18, -1.49], ["O", -1.1, -1.18, 1.48], ["O", -1.49, -1.1, -1.18], ["Sc", -0.01, 0.35, 2.61], ["Sc", -2.61, -0.01, 0.35], ["Sc", 0.35, 2.62, 0.01], ["Sc", 0.01, -0.35, -2.62], ["Sc", 2.62, 0.01, -0.35], ["Sc", -0.35, -2.62, -0.01], ["O", 1.07, -1.19, 3.42], ["O", 3.42, -1.08, 1.19], ["O", -1.19, 3.42, -1.08], ["O", -3.42, 1.07, -1.19]], "-1": [["O", 1.5, 1.14, 1.16], ["O", -1.17, 1.5, 1.13], ["O", -1.14, -1.17, 1.49], ["O", 1.16, -1.5, -1.15], ["O", 1.13, 1.16, -1.51], ["O", -1.5, -1.14, -1.17], ["Sc", 0.01, 0.34, 2.57], ["Sc", 2.58, -0.02, -0.35], ["Sc", 0.33, 2.58, -0.02], ["Sc", -0.34, -2.59, 0.01], ["Sc", -2.59, 0.01, 0.33], ["Sc", -0.02, -0.34, -2.6], ["O", 1.07, -1.19, 3.43], ["O", 3.44, -1.07, 1.18], ["O", 1.18, -3.45, 1.06], ["O", -1.19, 3.45, -1.08]]}}}, "notes": {"on all the methods": ["Charges from +5 to −1 were calculated, in a supercell of 80 atoms whose images lie 9.8 Å apart. There, at one mean-value k-point, away from Γ, VASP relaxed 113 defect structures with PBEsol, and then, with r²SCAN, the best at each charge that the defect held. A relaxation stops, often at its first step in the second functional, once it is predicted to gain under 4 meV more in the first or 8 meV in the second (16 after its first step), and that gain is counted. One that runs out of steps may have up to 50 meV left. The size correction (after Kumagai and Oba) uses a static permittivity of 15.6. Of the structures in PBEsol, 84 began from random places, at charges of +5, +4, +3, +2, +1, 0 and −1. Where PBEsol left other forms near the best there, the lowest few were relaxed in r²SCAN too. Last, three in PBEsol began from the best structure of a nearby charge. That stage found no clearly lower state that is counted. After all that, two more structures were supplied, since other runs of ours suggested a lower state or a further stable charge. At +5 there was one that we had reached by relaxations, at this charge or others, from a structure that a separate search of ours by DFT had found for the same defect in another supercell. At +4 there was one that we had reached by relaxations, at this charge or others, from a starting structure with the guest in a host atom's place and that atom beside it. Each was relaxed in r²SCAN in the first supercell and, if it was sound there, in the larger one, which decides. That lowered r²SCAN's own state by 0.73 eV at +5 and 0.54 eV at +4. Each form that we had reached so was also tried in PBEsol at any nearby charge where it seemed promising, and only the best were supplied.", "But for what was supplied, only its likeliest places and some random ones were calculated, so a lower one may have been missed.", "A guest that takes a host atom's site, and leaves that atom between the others, can count as this defect too, but the search often misses such forms. The values aren't compared with those of the two as separate defects, which may cost less.", "At a charge of +5 and +4 it has in effect taken one Sc's site in the first supercell, so the atom without a site is the host's.", "Only the nearest neighbours are listed, so longer bonds may be left out.", "Every value leaves out spin–orbit coupling, which in r²SCAN hardly changes the host's gap. It is strong in the 5d shell of Ta, so any level or spin that involves that shell is less sure.", "The host was relaxed with its symmetry kept. On a coarser k-mesh that both codes took, VASP's gap with the supercell's PAW files differs from our DFT code's in HSE06 by −0.010 eV (−0.2%), and in DD-RSH-CAM by +0.015 eV (+0.2%).", "DD-RSH-CAM's share of exact exchange comes from the electronic permittivity in r²SCAN, and wasn't made self-consistent. Fitted to the screening in the random-phase approximation on r²SCAN's bands, its inverse range is 1.45 Å⁻¹.", "The search can still miss a lower structure. In 91 settled defects of a random sample, twelve further random starting structures at each charge that they held lowered the least energy at some Fermi level by over 0.1 eV in 11, in r²SCAN's first supercell. The median of those falls was 0.4 eV (17% of the gap), and the largest 1.9 eV. Counting unstable charges too, 27 of 424 states fell by over 0.1 eV. This record's values include no such further random structures.", "To scale any error here, 0.1 eV is 1.8% of this crystal's gap in HSE06. The tests and other runs of ours that the methods' notes cite mostly used earlier builds of the programs."], "on r²SCAN": ["Aligned by the mean electrostatic potential, HSE06's valence-band top lies 0.68 eV below r²SCAN's, and its conduction-band bottom 0.57 eV above r²SCAN's, whose gap is 4.45 eV with the supercell's settings. Unless it is said below, a deep level stays put while those edges move, so its depth changes by that edge's shift.", "With r²SCAN, VASP also relaxed the states that are stable or nearly so in a larger supercell, of 160 atoms whose images lie 13.9 Å apart, and corrected them likewise. That changed their energies by +0.20 eV at +5, +0.15 eV at +4, −0.07 eV at +3, −0.06 eV at +2, −0.04 eV at +1, −0.04 eV at 0 and −0.04 eV at −1. The results include those changes, while the structures and the relaxation that follows a capture are the first cell's. Any other charge takes the change of the nearest one that was repeated. Counting from the valence-band top, the first cell alone gave (+5/+4) at 2.78 eV; (+4/+2) at 3.65 eV; (+2/+1) at 3.73 eV; (+1/0) at 4.13 eV; (0/−1) at 4.92 eV. A still larger cell might move (+4/+2) and the formation energy by up to as much again, either way.", "The level (+4/+2) takes more than one electron at once (negative U), and there the charge +3 lies 0.19 eV higher.", "At a charge of +2, with three unpaired electrons and 57% of the atoms' spin on one Ta, it has 6 O at 2.13 to 2.19 Å and 1 Sc at 2.59 Å. At a charge of +4, with one unpaired electron and 57% of the atoms' spin on one Ta, it has 6 O at 1.93 to 2.23 Å, and one Sc atom has moved 2.1 Å away from it. At a charge of +1, it has 6 O at 2.15 Å. At a charge of +5, it has 6 O at 1.90 to 2.09 Å, and one Sc atom has moved 2.5 Å away from it. At a charge of 0, with one unpaired electron and 68% of the atoms' spin on one Ta, it has 6 O at 2.19 Å and 6 Sc at 2.64 Å.", "At a charge of +5 the defect can capture an electron from the conduction-band bottom, which frees 2.97 eV. The atoms then rearrange, by 45.1 amu^½ Å in mass-weighted distance, and give 1.02 eV to phonons, so the emission peaks at 1.95 eV. Of that relaxation, 0.29 eV is the correction for the cell's size, mostly for the ions' polarisation beyond it. The motion and its forces are only those within the cell. An atom moves by 1.5 Å or more, even to the nearest copy of the final structure. Any error in HSE06's gap passes into these energies. So this capture's relaxation may include a step from one well to another, which one pair of parabolas doesn't describe, and no phonon energy, Huang–Rhys factor, barrier or width is given. This isn't the light of a transition within Ta's own d or f shells, which wasn't calculated. In our tests of an earlier version of this method in GaN, emission peaks were 0.15 to 0.9 eV too low, or 4 to 26% of its gap.", "Where Ta has a partly filled d or f shell, its levels are less sure, since r²SCAN misplaces such a shell. At a charge of +5 the correction for the cell's size is 3.5 eV. It takes the charge as a point, and hasn't been tested here at so high a charge, so what rests on that state is less sure than usual.", "With the Fermi level less than 2.36 eV above the valence-band top its energy is below zero, so it would form until it had pushed the Fermi level back.", "The size correction reaches 3.5 eV in the first supercell, so the energy at a charge of +5, +4 and +3 is less sure. Its structure at a charge of −1 isn't described here, and may differ by bonds that are broken or made. HSE06 often makes so wide a gap too narrow, by a few tenths of an eV or, in the widest, by over 2 eV, so levels may lie further from one edge or both than is given, and one just inside the true gap may be missed. The edges' error also passes into the formation energies of charged states, and of those with a shallow or localised carrier.", "The chemical potentials rest on energies at 0 K in r²SCAN, by our DFT code, of the elements, the host and any competing phases, each relaxed within its symmetry and searched for lower magnetic states in small cells. Those phases were picked from lists of known and predicted crystals by earlier calculations and learned potentials' estimates, so one may have been missed. Unmeasured cells that seem to be only the host with a little of the guest weren't counted."], "on HSE06": ["Our DFT code then relaxed the perfect cell and twelve of the defect's structures in HSE06, on the same lattice. The perfect cell's atoms moved by up to 0.01 Å, which gained 0.01 eV, and the defect's structures were given the same moves beforehand. The valence-band top and the gap of 5.71 eV are HSE06's by our DFT code for the crystal's own cell, whose atoms were relaxed likewise, but on a k-mesh and with its symmetry kept. That widened the gap by 0.02 eV.", "At each structure's end our DFT code searched for a lower electronic state, with the net spin free. The atoms were held in that search, so it can miss a state that is lower only once they have moved. For the states that count it found none more than 0.03 eV lower.", "At a charge of +1 the defect was also relaxed from the structure and spin that it has in DD-RSH-CAM, which gave no clearly lower state that it holds tightly. Last, this hybrid relaxed the defect straight from each supplied structure. At +5 and +4 that gave the state that counts, whose gain on relaxing is from there.", "With r²SCAN, VASP also relaxed the states that are stable or nearly so in a larger supercell, of 160 atoms whose images lie 13.9 Å apart, and corrected them likewise. That changed their energies by +0.20 eV at +5, +0.15 eV at +4, −0.07 eV at +3, −0.06 eV at +2, −0.04 eV at +1, −0.04 eV at 0 and −0.04 eV at −1. HSE06 wasn't run in that cell, and its energies at those charges are given the same changes. A still larger cell might move a level by up to as much again, either way. Any other charge takes the change of the nearest one that was repeated.", "As the Fermi level rises through the gap, the defect's charge goes from +5 to +4, then +2, then +1, then 0, then −1. (+5/+4) lies 2.91 eV above the valence-band top and 2.80 eV below the conduction-band bottom. (+4/+2) lies 3.67 eV above the valence-band top and 2.04 eV below the conduction-band bottom. It takes more than one electron at once (negative U), and there the charge +3 lies 0.15 eV higher. (+2/+1) lies 3.95 eV above the valence-band top and 1.76 eV below the conduction-band bottom. (+1/0) lies 4.31 eV above the valence-band top and 1.40 eV below the conduction-band bottom. (0/−1) lies 5.14 eV above the valence-band top and 0.57 eV below the conduction-band bottom.", "Counting from the valence-band top, the study from r²SCAN's energies, in HSE06's gap of 5.69 eV on r²SCAN's structure, has (+5/+4) at 2.73 eV; (+4/+2) at 3.54 eV; (+2/+1) at 3.76 eV; (+1/0) at 4.13 eV; (0/−1) at 4.92 eV.", "At a charge of +4, with one unpaired electron and 53% of the atoms' spin on one Ta, it has 6 O at 1.93 to 2.22 Å, and one Sc atom has moved 2.1 Å away from it. At a charge of +2, with three unpaired electrons and 52% of the atoms' spin on one Ta, it has 6 O at 2.13 to 2.18 Å and 1 Sc at 2.60 Å. At a charge of +5, it has 6 O at 1.90 to 2.09 Å, and one Sc atom has moved 2.5 Å away from it. At a charge of +1, it has 6 O at 2.15 Å. At a charge of 0, with one unpaired electron and 55% of the atoms' spin on one Ta, it has 6 O at 2.19 Å and 6 Sc at 2.64 Å.", "The defect's own relaxation in HSE06 gained 0.03 eV at +5, 0.03 eV at +4, 0.02 eV at +3, 0.02 eV at +2, 0.01 eV at +1, 0.01 eV at 0 and 0.02 eV at −1.", "At a charge of +4 the defect can capture a hole from the valence-band top, which frees 2.91 eV. The atoms then rearrange, by 45.1 amu^½ Å in mass-weighted distance, and give 1.45 eV to phonons, so the emission peaks at 1.46 eV. Of that relaxation, 0.42 eV is the correction for the cell's size, mostly for the ions' polarisation beyond it. The motion and its forces are only those within the cell. An atom moves by 1.5 Å or more, even to the nearest copy of the final structure. Any error in HSE06's gap passes into these energies. So this capture's relaxation may include a step from one well to another, which one pair of parabolas doesn't describe, and no phonon energy, Huang–Rhys factor, barrier or width is given. This isn't the light of a transition within Ta's own d or f shells, which wasn't calculated. This hybrid's light, as it's calculated here, wasn't checked against measurement.", "Where Ta has a partly filled d or f shell, its levels are less sure, since its starting structures and spins come mostly from semilocal functionals, and a hybrid too can misplace such a shell. At a charge of +5 the correction for the cell's size is 2.7 eV. It takes the charge as a point, and hasn't been tested here at so high a charge, so what rests on that state is less sure than usual.", "HSE06 often makes so wide a gap too narrow, by a few tenths of an eV or, in the widest, by over 2 eV, so levels may lie further from one edge or both than is given, and one just inside the true gap may be missed."], "on DD-RSH-CAM": ["Our DFT code then relaxed the perfect cell and eleven of the defect's structures in DD-RSH-CAM, on the same lattice. The perfect cell's atoms moved by up to 0.01 Å, which gained 0.05 eV, and the defect's structures were given the same moves beforehand. The valence-band top and the gap of 7.28 eV are DD-RSH-CAM's by our DFT code for the crystal's own cell, whose atoms were relaxed likewise, but on a k-mesh and with its symmetry kept. That widened the gap by 0.05 eV. DD-RSH-CAM's share of exact exchange falls from 100% at short range to 24% at long range, which is the inverse of the crystal's electronic permittivity, and is half way between at 0.3 Å.", "At each structure's end our DFT code searched for a lower electronic state, with the net spin free. The atoms were held in that search, so it can miss a state that is lower only once they have moved. For the states that count it found none more than 0.03 eV lower.", "Last, this hybrid relaxed the defect straight from each supplied structure. At +5 and +4 that gave the state that counts, whose gain on relaxing is from there.", "With r²SCAN, VASP also relaxed the states that are stable or nearly so in a larger supercell, of 160 atoms whose images lie 13.9 Å apart, and corrected them likewise. That changed their energies by +0.20 eV at +5, +0.15 eV at +4, −0.07 eV at +3, −0.06 eV at +2, −0.04 eV at +1, −0.04 eV at 0 and −0.04 eV at −1. DD-RSH-CAM wasn't run in that cell, and its energies at those charges are given the same changes. A still larger cell might move a level by up to as much again, either way. Any other charge takes the change of the nearest one that was repeated.", "As the Fermi level rises through the gap, the defect's charge goes from +5 to +4, then +2, then +1, then 0, then −1. (+5/+4) lies 3.75 eV above the valence-band top and 3.53 eV below the conduction-band bottom. (+4/+2) lies 4.49 eV above the valence-band top and 2.78 eV below the conduction-band bottom. It takes more than one electron at once (negative U), and there the charge +3 lies 0.16 eV higher. (+2/+1) lies 4.97 eV above the valence-band top and 2.31 eV below the conduction-band bottom. (+1/0) lies 5.28 eV above the valence-band top and 2.00 eV below the conduction-band bottom. (0/−1) lies 6.15 eV above the valence-band top and 1.13 eV below the conduction-band bottom.", "Counting from the valence-band top, the study from r²SCAN's energies, in HSE06's gap of 5.7 eV, has (+5/+4) at 2.73 eV; (+4/+2) at 3.54 eV; (+2/+1) at 3.76 eV; (+1/0) at 4.13 eV; (0/−1) at 4.92 eV. That puts (+5/+4) 2.97 eV, (+4/+2) 2.15 eV, (+2/+1) 1.93 eV, (+1/0) 1.57 eV and (0/−1) 0.78 eV below HSE06's conduction-band bottom.", "At a charge of +4, with one unpaired electron and 56% of the atoms' spin on one Ta, it has 6 O at 1.93 to 2.22 Å, and one Sc atom has moved 2.1 Å away from it. At a charge of +2, with three unpaired electrons and 56% of the atoms' spin on one Ta, it has 6 O at 2.14 to 2.19 Å and 1 Sc at 2.59 Å. At a charge of +5, it has 6 O at 1.89 to 2.08 Å, and one Sc atom has moved 2.5 Å away from it. At a charge of +1, with two unpaired electrons and 57% of the atoms' spin on one Ta, it has 6 O at 2.17 Å and 1 Sc at 2.63 Å. At a charge of 0, with one unpaired electron and 56% of the atoms' spin on one Ta, it has 6 O at 2.19 Å and 6 Sc at 2.63 Å.", "The defect's own relaxation in DD-RSH-CAM gained 0.08 eV at +5, 0.07 eV at +4, 0.05 eV at +3, 0.04 eV at +2, 0.02 eV at +1, 0.02 eV at 0 and 0.03 eV at −1.", "At a charge of +4 the defect can capture a hole from the valence-band top, which frees 3.75 eV. The atoms then rearrange, by 45.0 amu^½ Å in mass-weighted distance, and give 1.62 eV to phonons, so the emission peaks at 2.13 eV. Of that relaxation, 0.50 eV is the correction for the cell's size, mostly for the ions' polarisation beyond it. The motion and its forces are only those within the cell. An atom moves by 1.5 Å or more, even to the nearest copy of the final structure. Any error in DD-RSH-CAM's gap passes into these energies. So this capture's relaxation may include a step from one well to another, which one pair of parabolas doesn't describe, and no phonon energy, Huang–Rhys factor, barrier or width is given. This isn't the light of a transition within Ta's own d or f shells, which wasn't calculated. This hybrid's light, as it's calculated here, wasn't checked against measurement.", "Where Ta has a partly filled d or f shell, its levels are less sure, since its starting structures and spins come mostly from semilocal functionals, and a hybrid too can misplace such a shell. At a charge of +5 the correction for the cell's size is 2.8 eV. It takes the charge as a point, and hasn't been tested here at so high a charge, so what rests on that state is less sure than usual.", "In our tests on oxides of Zn, Cd or main-group metals, DD-RSH-CAM's gap was usually wider than the measured one, in nine of them by 0.7 eV on average. So this gap may be too wide, and levels may lie nearer one edge or both than is given."]}, "run_times": ["HSE06 single point, with a search for lower states, in our DFT code (80 atoms): 18 s on one H200.", "HSE06 relaxation, with a search for lower states, in our DFT code (80 atoms): 15 s on one H200.", "HSE06 band edges of the host in our DFT code (40 atoms): 44 s on 16 vCPUs (AMD EPYC).", "HSE06 relaxation of the host's own cell in our DFT code (40 atoms): 368 s on 8 vCPUs (Intel Xeon).", "HSE06 band edges of the host in our DFT code (40 atoms): 79 s on 8 vCPUs (AMD EPYC).", "HSE06 relaxation, with a search for lower states, in our DFT code, 10 runs (81 atoms): 707 to 6,726 s each on 8 vCPUs (AMD EPYC, Intel Xeon).", "DD-RSH-CAM single point, with a search for lower states, in our DFT code (80 atoms): 509 s on 8 vCPUs (AMD EPYC).", "DD-RSH-CAM relaxation, with a search for lower states, in our DFT code, 10 runs (80 to 81 atoms): 453 to 13,417 s each on 8 vCPUs (AMD EPYC, Intel Xeon).", "DD-RSH-CAM band edges of the host in our DFT code, 2 runs (40 atoms): 67 to 193 s each on 16 vCPUs (AMD EPYC, Intel Xeon).", "DD-RSH-CAM relaxation of the host's own cell in our DFT code (40 atoms): 847 s on 8 vCPUs (Intel Xeon).", "HSE06 relaxation, with a search for lower states, in our DFT code, 3 runs (81 atoms): 18 to 24 s each on one H100.", "HSE06 single point, with a search for lower states, in our DFT code (81 atoms): 12 s on one H100.", "DD-RSH-CAM relaxation, with a search for lower states, in our DFT code, 3 runs (81 atoms): 27 to 38 s each on one H100.", "DD-RSH-CAM single point, with a search for lower states, in our DFT code (81 atoms): 14 s on one H100.", "HSE06 single point of a reference in our DFT code (1 atoms): 27 s on 8 vCPUs (AMD EPYC).", "r²SCAN single point, with a search for lower states, in our DFT code, 7 runs (80 to 81 atoms): 55 to 326 s each on 8 vCPUs (AMD EPYC, AMD EPYC 9755, Intel Xeon).", "r²SCAN single point of a reference in our DFT code (1 atoms): 4 s on 8 vCPUs (AMD EPYC).", "G₀W₀ of the host in our DFT code (40 atoms): 17 s on 16 vCPUs (AMD EPYC).", "G₀W₀ of a doped supercell in our DFT code, 3 runs (81 atoms): 61 to 139 s each on 16 vCPUs (AMD EPYC, Intel Xeon)."]}